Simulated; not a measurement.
{"formula": "CaRh2Sn2", "space_group": "I4/mmm", "property": "Bader charges", "method": {"name": "r²SCAN, with Bader's analysis of the density", "program": "our DFT code", "known_error": "In our tests on over 100 crystals, our DFT code's and VASP's mean charges of an element differed by 0.01 e in the median, and by about 0.3 e at most, in perchlorates, where our DFT code's match a calculation with all the electrons."}, "notes": ["A Bader charge is not an oxidation state: in a salt it's usually smaller, and in an alloy it also counts how the atoms share the space.", "Our own script averages the atoms' charges, and gives any maximum of the density on a bond between two like atoms of a non-metal or metalloid to those atoms.", "Electrons between the atoms, as in an electride, count as an atom's unless the density has a maximum there.", "The values leave out spin–orbit coupling."], "caution": "The crystal's structure or ground state is in some doubt; see the notes after the results.", "structure": {"cell": {"a": 4.369, "c": 11.359}, "sites": [["Ca", "2a", 0, 0, 0], ["Rh", "4d", 0, 0.5, 0.25], ["Sn", "4e", 0, 0, 0.3717]], "relaxed_in": "r²SCAN", "starting_structure": "a calculated one from the Open Quantum Materials Database"}, "values": {"mean_charges_e": {"Ca": 1.45, "Rh": -0.76, "Sn": 0.03}, "mean_basin_volumes_Å3": {"Ca": 15.0, "Rh": 22.3, "Sn": 24.4}}, "ground_state": {"method": "r²SCAN", "program": "our DFT code", "energy_above_hull_meV_per_atom": 21, "magnetic_order": "none"}, "notes_on_the_results": {"notes": ["The remaining notes are on the crystal's structure and ground state.", "The crystal lies 21 meV per atom above another structure of this formula, one from Alexandria in space group P4/nmm."]}, "run_times": {"this_property": ["Our DFT code, r²SCAN single point with Bader charges (5 atoms, 864 k-points): 14 s on 4 vCPUs (AMD EPYC)."]}}